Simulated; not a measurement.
{"material": "amorphous As₃₀Se₅₀Te₂₀", "nominal_atomic_percent": {"As": 30.0, "Se": 50.0, "Te": 20.0}, "how_its_cells_were_made": "A learned potential (a NEP) cooled 6 melts of about 100 atoms (starting temperature 1200 K) at 0.7 K/ps, under 0.3 GPa, and another, PET-MAD, annealed them. VASP, in r²SCAN+rVV10 without spin, then relaxed each glass's atoms and volume at 0 K. The melts were cooled under a load, which was chosen to bring six trial glasses near their measured densities. So fast a quench leaves more disorder than a real glass has, and the composition may really crystallise or unmix.", "cell": "Number 2 of 6. One cell's values scatter about the glass's.", "atoms_in_the_cell": {"As": 30, "Se": 50, "Te": 20}, "structure": {"method": "A learned potential's quench, last relaxed in r²SCAN+rVV10 by our DFT code.", "cubic_cell_side_angstrom": 14.65, "positions_angstrom": {"As": [[12.4, 13.5, 13.91], [11.58, 11.82, 2.31], [8.31, 7.94, 10.01], [0.28, 13.36, 9.39], [12.81, 8.31, 4.87], [13.43, 5.08, 9.96], [2.18, 6.65, 7.19], [4.04, 10.74, 4.97], [11.32, 10.03, 9.74], [14.11, 1.21, 4.26], [9.5, 6.74, 3.97], [11.21, 4.41, 6.99], [0.8, 11.81, 3.08], [2.48, 4.85, 10.6], [6.0, 2.81, 2.59], [0.1, 1.49, 14.46], [8.21, 0.03, 13.73], [3.74, 0.61, 0.2], [1.46, 12.3, 12.45], [3.97, 4.37, 14.36], [5.76, 10.63, 9.84], [6.18, 0.73, 7.86], [10.94, 13.65, 10.38], [10.92, 5.26, 12.63], [2.77, 7.56, 12.92], [7.51, 3.72, 7.08], [11.76, 14.28, 6.88], [5.92, 7.56, 12.81], [8.1, 4.55, 0.24], [6.76, 13.67, 10.79]], "Se": [[14.15, 9.92, 2.32], [9.64, 3.38, 13.46], [1.54, 14.34, 0.6], [0.54, 14.38, 11.59], [6.63, 2.62, 0.25], [9.43, 3.69, 8.55], [13.36, 7.75, 7.24], [3.73, 1.98, 2.25], [12.1, 1.66, 5.57], [10.42, 12.56, 0.32], [7.55, 1.5, 6.03], [12.72, 0.64, 0.87], [0.39, 3.78, 11.19], [12.31, 11.76, 11.08], [11.84, 6.19, 4.23], [8.34, 12.68, 12.33], [2.25, 4.51, 8.21], [6.75, 13.4, 0.6], [8.12, 14.38, 8.92], [1.08, 9.16, 13.51], [10.42, 9.68, 2.54], [8.92, 10.3, 10.04], [8.28, 7.33, 12.35], [5.34, 5.21, 12.52], [0.63, 3.16, 1.53], [4.49, 12.07, 3.03], [1.63, 11.38, 5.31], [1.31, 11.2, 10.29], [13.3, 3.72, 7.96], [11.7, 7.29, 0.65], [12.38, 0.49, 9.11], [6.67, 1.03, 12.14], [10.39, 12.9, 4.15], [13.89, 13.42, 6.22], [1.97, 7.2, 10.62], [1.25, 2.32, 5.42], [8.74, 4.46, 4.28], [11.91, 9.15, 13.63], [1.96, 5.79, 14.28], [11.11, 11.07, 7.58], [5.93, 7.82, 0.53], [6.06, 2.94, 8.86], [11.36, 0.35, 12.35], [11.68, 3.76, 10.93], [0.98, 5.69, 5.43], [5.61, 5.26, 2.34], [5.97, 8.24, 9.43], [5.22, 12.2, 6.44], [3.81, 12.94, 12.37], [13.48, 3.2, 3.0]], "Te": [[3.53, 5.22, 3.85], [6.84, 10.3, 0.33], [2.76, 10.73, 1.73], [8.61, 7.84, 6.2], [3.7, 11.44, 8.47], [6.34, 8.3, 4.58], [13.68, 8.42, 12.09], [0.51, 7.86, 3.8], [7.03, 14.53, 2.9], [4.8, 6.34, 6.08], [4.67, 10.54, 12.27], [13.58, 10.87, 6.89], [12.98, 5.43, 14.26], [3.01, 2.33, 12.95], [2.8, 0.43, 6.1], [9.82, 3.75, 2.06], [8.0, 10.46, 2.83], [9.69, 0.46, 3.11], [11.13, 6.86, 8.07], [2.26, 0.39, 8.8]]}}, "density": {"method": "The volume that VASP's r²SCAN+rVV10 gave after the learned potential's quench.", "known_error": "It was about 4% under the measured density in 32 chalcogenide glasses and films.", "g_per_cm3": 4.62}, "thermal_conductivity": {"method": "Calculated by the harmonic theory of Allen and Feldman, in r²SCAN+rVV10 without spin, by our plane-wave PAW DFT code. That relaxed the cell's atoms again at its volume, to 0.003 eV/Å, and found its force constants by perturbation theory, at 300 eV and Γ. They were interpolated to 4×4×4 wavevectors, with the long-ranged forces of the Born charges. A mode's diffusivity sums its couplings to the others by the heat flux, and we gave that sum's delta function a Gaussian's standard deviation of 0.34 meV, which is four spacings of the lower half of the modes. The modes have Bose–Einstein statistics, and the structure is frozen at every temperature. Anharmonicity, the long free paths of sound waves, any electrons' heat and a film's interfaces are left out.", "known_error": "It usually reads low, and it failed its check on changes. For about 35 chalcogenide glasses and films at room temperature, it gave a median of about 0.75 of the measured value, and 0.6 to 1.15 for eight in ten. Most bulk selenides read about 0.7, as did Ge₂Sb₂Te₅, the best-measured film, while one laboratory's films and two Te-rich glasses mostly read high. It followed the changes among bulk Ge–Ga–Se glasses, but among like tellurides it did worse than assuming none. Other temperatures are unchecked, and many such glasses soften or crystallise below 600 K.", "cautions": ["Some of these results are doubtful; see the notes after them."], "at_300_k_w_per_m_k": 0.14, "along_x_y_and_z_at_300_k_w_per_m_k": [0.148, 0.125, 0.147], "by_temperature_w_per_m_k": {"100 K": 0.128, "150 K": 0.135, "200 K": 0.138, "250 K": 0.139, "300 K": 0.14, "400 K": 0.141, "500 K": 0.142, "600 K": 0.142}, "notes_on_the_results": {"cautions": ["In this cell, some interpolated modes away from Γ are imaginary, and are left out."]}}, "dielectric_response": {"method": "Perturbation theory in r²SCAN+rVV10 by our DFT code, on one shifted k-point, with the ions' part from the harmonic modes at Γ. One soft mode can dominate that part in a cell.", "known_error": "These weren't checked against measurements, and defect levels in a quenched cell's gap can inflate them. In 99 chalcogenide cells the electronic constant was a median 6% above that of a method in VASP, and the static one 9%. In this cell, the program warned that the k-points may be too few for this response.", "electronic_dielectric_constant": 9.82, "static_dielectric_constant": 14.4, "mean_born_charges_e": {"As": 1.92, "Se": -1.31, "Te": 0.4}}, "run_times": ["r²SCAN+rVV10 relaxation, perturbation theory with a field and Allen–Feldman sums in our DFT code (100 atoms): 1,352 s on 16 vCPUs (AMD EPYC)."]}